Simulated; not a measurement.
{"formula": "Ac2Au3Al4Ge", "space_group": "P-4m2", "property": "Mössbauer parameters", "of": {"nucleus": "197Au"}, "method": {"name": "r²SCAN", "program": "dft", "known_error": "Those of linear gold(I) were 11 to 38% too small, and those of square-planar gold(III) up to 1.9 mm/s off, most of all where the measured one is near zero."}, "notes": ["Spin–orbit coupling is left out, which can move the gradients at and beside Au. In our tests it moved some heavy elements' by next to nothing, and Bi's in Bi₂Se₃ by over half.", "The line was fitted to shifts from −1.47 to +2.45 mm/s, so one outside that range may be further off."], "caution": "Some of these results are doubtful; see the notes after them.", "values": {"sites": {"Au1": {"isomer_shift_mm_per_s": null, "quadrupole_splitting_mm_per_s": -2.57, "Vzz_1e21_V_per_m2": -24.2, "asymmetry": 0, "Vzz_axis": "along c"}, "Au2": {"isomer_shift_mm_per_s": null, "quadrupole_splitting_mm_per_s": -0.37, "Vzz_1e21_V_per_m2": -3.34, "asymmetry": 0.53, "Vzz_axis": "at right angles to c"}}}, "structure": {"cell": {"a": 4.538, "c": 10.538}, "sites": [["Ac", "2g", 0, 0.5, 0.2477], ["Au", "1a", 0, 0, 0], ["Au", "2g", 0, 0.5, 0.6276], ["Al", "1c", 0.5, 0.5, 0.5], ["Al", "1d", 0, 0, 0.5], ["Al", "2g", 0, 0.5, 0.8717], ["Ge", "1b", 0.5, 0.5, 0]], "relaxed_in": "r²SCAN", "starting_structure": "a calculated one from the Alexandria database"}, "ground_state": {"method": "r²SCAN", "program": "dft", "energy_above_hull_meV_per_atom": 0, "magnetic_order": "none"}, "notes_on_the_results": {"notes": ["The parameters are for atoms at rest. Velocities are for the γ ray of 77.3 keV. The splitting has the sign of eQVzz, for the ground level's tabulated quadrupole moment Q of +547 mb (Stone, IAEA, INDC(NDS)-0833, 2021). A site's number counts its element's sites in the structure's order.", "At Au1 the isomer shift comes out as +4.78 mm/s.", "At Au2 the isomer shift comes out as +5.03 mm/s.", "At Au2, a coarser mesh of k-points changes the quadrupole splitting by 0.05 mm/s.", "By Löwdin's projections in the DFT code, Au1's d orbitals hold 9.55 electrons, and dxy + dx²−y² − (dxz + dyz)/2 − dz² is +0.01, with z along the axis of Vzz; Au2's d orbitals hold 9.50 electrons, and dxy + dx²−y² − (dxz + dyz)/2 − dz² is 0.00, with z along the axis of Vzz. These counts move charge from anions to cations, so they compare only between sites with like neighbours, and to about 0.03 electron. A positive imbalance makes Vzz more positive, but uneven p orbitals, which aren't counted, often outweigh it.", "The isomer shift is against a source in Pt, from the density at the nucleus by a straight line that is fitted to the measured shifts of 12 sites. It misses those by nearly a fifth of their range, so the shift isn't given as a value."]}, "run_times": {"this_property": ["r²SCAN single point with electric field gradients (10 atoms, 1,800 k-points): 2.2 min on 4 vCPUs (Intel Xeon).", "r²SCAN single point with electric field gradients on a coarser k-mesh as a check (10 atoms, 864 k-points): 46 s on 4 vCPUs (Intel Xeon).", "r²SCAN single point (10 atoms, 384 k-points): 76 s on 4 vCPUs (Intel Xeon).", "Together these used 17 vCPU-minutes."]}}